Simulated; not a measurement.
{"formula": "C6H8N10O10", "space_group": "P-1", "property": "orbital make-up of the electronic states", "method": {"name": "r²SCAN+rVV10, with Löwdin's projections of the states", "program": "our DFT code", "known_error": "In our tests on 61 crystals, our DFT code and VASP agreed within 0.05 eV on a centre and 1 point on a share nine times in ten, but another choice of orbitals often changes a share by 10 to 60% of itself, and typically moves a centre by 0.1 eV, or by 0.3 for an early metal's d and 0.7 for a metal's p."}, "notes": ["Our DFT code projects the states on free atoms' orbitals, made orthogonal by Löwdin's method, and our own script averages over energy, so counts and shares are approximate.", "A shell's centre is the mean energy of the middle 80% of its filled states, over all its element's atoms, and its marks are the means around their 10% and 90% points. Its count includes its share of the bonds, so a formally empty shell has one too.", "What a shell has below the lowest energy that is counted, as in the 2s bands of N, O and F, is left out, so its count can be short.", "Energies are from the valence-band top, and states are counted down to −12 eV. A shell may have gaps between its marks, so its centre is a mean and needn't be a level. Weight in a distant band can pull a mark far out, and the centre too.", "The shares of the highest filled and the lowest empty state are means over any states that are degenerate with them. Those within 0.3 eV can differ, since a flatter band nearby can outweigh that state.", "The rest of the states lies in shells that aren't named, such as most elements' outer s, or in no orbital, as between the atoms.", "The remaining notes are on the crystal's structure and ground state.", "In a crystal of molecules, the gap in r²SCAN+rVV10 was typically 35 to 45% narrower than by G₀W₀ in our tests."], "structure": {"cell": {"a": 6.609, "b": 6.692, "c": 8.065, "alpha": 79.37, "beta": 76.99, "gamma": 72.37}, "sites": [["C", "2i", 0.0565, 0.0533, 0.4279], ["C", "2i", 0.27, 0.2307, 0.2915], ["C", "2i", 0.4275, 0.3494, 0.2621], ["H", "2i", 0.0309, 0.6766, 0.0827], ["H", "2i", 0.0536, 0.329, 0.7046], ["H", "2i", 0.1683, 0.1237, 0.8392], ["H", "2i", 0.2132, 0.359, 0.8277], ["O", "2i", 0.1868, 0.5662, 0.4374], ["O", "2i", 0.2125, 0.1305, 0.4511], ["O", "2i", 0.2839, 0.5691, 0.926], ["O", "2i", 0.3561, 0.8637, 0.9292], ["O", "2i", 0.4898, 0.6444, 0.3297], ["N", "2i", 0.0229, 0.0931, 0.2714], ["N", "2i", 0.1011, 0.284, 0.8213], ["N", "2i", 0.1613, 0.2106, 0.1829], ["N", "2i", 0.3706, 0.5297, 0.3438], ["N", "2i", 0.3959, 0.6956, 0.8682]], "relaxed_in": "r²SCAN+rVV10", "starting_structure": "a measured one from the Crystallography Open Database"}, "values": {"filled_shells": {"C 2p": {"electrons_per_atom": 2.0, "centre_eV": -5.12, "lower_mark_eV": -9.8, "upper_mark_eV": -0.4}, "H 1s": {"electrons_per_atom": 0.4, "centre_eV": -7.5, "lower_mark_eV": -8.8, "upper_mark_eV": -6.5}, "O 2p": {"electrons_per_atom": 4.3, "centre_eV": -3.72, "lower_mark_eV": -8.4, "upper_mark_eV": -0.9}, "N 2p": {"electrons_per_atom": 2.9, "centre_eV": -5.88, "lower_mark_eV": -8.8, "upper_mark_eV": -1.6}}, "shares_within_0.3_eV_of_the_valence_band_top_percent": {"C 2p": 40, "O 2p": 34, "N 2p": 24, "the rest": 2}, "shares_within_0.3_eV_of_the_conduction_band_bottom_percent": {"O 2p": 57, "N 2p": 39, "H 1s": 1, "C 2p": 1, "the rest": 3}, "shares_of_the_highest_filled_state_percent": {"C 2p": 40, "O 2p": 35, "N 2p": 23, "the rest": 2}, "shares_of_the_lowest_empty_state_percent": {"O 2p": 56, "N 2p": 38, "H 1s": 2, "the rest": 3}}, "ground_state": {"method": "r²SCAN+rVV10", "program": "our DFT code", "energy_above_hull_meV_per_atom": 554, "magnetic_order": "none"}, "run_times": {"this_property": ["Our DFT code, r²SCAN+rVV10 single point with density of states (34 atoms, 4×4×4 k-mesh, 567-point k-mesh for the density of states): 75 s on 16 vCPUs (AMD EPYC)."]}}